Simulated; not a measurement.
{"formula": "CaY3Mn4O12", "space_group": "Pm", "property": "phonon spectrum", "method": {"name": "harmonic phonons by finite displacements in r²SCAN+U", "program": "The DFT code for the forces and phonopy 4.13 for the interpolation, with our own scripts for the force constants and sums", "known_error": "In our tests on crystals that r²SCAN makes magnetic metals, the highest optical frequency at Γ, without any longitudinal shift, was typically 4% from the measured one and at worst 19% (12 crystals), but it gave a stable ferromagnet (hcp Co) a large imaginary mode in two programs."}, "notes": ["The force constants are from frozen waves at 8 distinct wavevectors, on a superlattice that is at least 10 Å across. The softest waves were calculated again with more k-points.", "The electrons are smeared by 0.15 eV, which weakens any anomaly that comes from the Fermi surface.", "The sums over the modes are given whether or not the crystal survives to each temperature, and leave out anharmonicity, thermal expansion, the electrons' part and the spins' part.", "The k-points can move a metal's low modes far: in our tests a denser mesh raised one by half in one metal, and made a large imaginary one real in another.", "An instability that the Fermi surface causes between the calculated wavevectors could be missed, as could a weak one to a uniform strain.", "The Debye temperature is that of a Debye spectrum with the same mean frequency, and can lie far from the usual one, which rests on the sound waves.", "Wavevectors q are in the reciprocal axes of the conventional cell.", "The remaining notes are on the crystal's structure and ground state.", "r²SCAN+U can choose the wrong magnetic order, or give one to a crystal that really has none."], "caution": "Some of these results are doubtful; see the notes after them.", "values": {"has_imaginary_modes": false, "highest_frequency_cm-1": 586, "optical_frequencies_at_gamma_cm-1": [34, 119, 139, 149, 157, 167, 176, 183, 186, 189, 199, 211, 215, 219, 230, 240, 263, 264, 280, 286, 296, 298, 312, 314, 319, 330, 331, 333, 343, 345, 352, 356, 360, 369, 369, 384, 391, 401, 403, 411, 417, 441, 458, 469, 476, 482, 490, 494, 495, 522, 523, 528, 531, 550, 555, 560, 576], "frequencies_at_zone_boundary_cm-1": {"q = (1/2, 0, 1/2)": [27, 99, 105, 122, 126, 129, 139, 144, 155, 163, 164, 184, 194, 199, 207, 215, 219, 228, 235, 246, 260, 264, 273, 278, 283, 290, 301, 309, 317, 327, 330, 340, 354, 361, 376, 377, 380, 381, 389, 395, 414, 414, 431, 434, 445, 448, 460, 464, 485, 494, 508, 511, 522, 527, 537, 542, 553, 561, 576, 577], "q = (1/2, 0, 0)": [80, 103, 107, 113, 115, 122, 149, 150, 159, 160, 163, 189, 192, 201, 203, 226, 232, 241, 245, 258, 263, 265, 275, 283, 294, 302, 309, 315, 331, 339, 341, 347, 354, 354, 368, 379, 380, 386, 387, 388, 395, 410, 430, 434, 440, 443, 444, 462, 481, 482, 505, 512, 516, 524, 524, 541, 550, 558, 566, 574], "q = (0, 1/2, 0)": [81, 88, 91, 102, 130, 136, 152, 160, 166, 176, 180, 189, 201, 206, 210, 211, 234, 240, 246, 257, 269, 275, 284, 287, 290, 291, 307, 309, 334, 339, 341, 342, 348, 352, 362, 365, 372, 378, 381, 383, 386, 398, 410, 418, 462, 462, 472, 476, 478, 479, 488, 499, 511, 523, 528, 528, 534, 545, 548, 554], "q = (0, 0, 1/2)": [89, 98, 104, 114, 132, 135, 150, 161, 161, 164, 172, 180, 180, 192, 209, 213, 227, 240, 250, 250, 260, 274, 284, 288, 293, 307, 315, 316, 323, 329, 344, 348, 363, 366, 367, 373, 387, 400, 400, 407, 412, 422, 428, 439, 443, 448, 458, 461, 478, 479, 490, 497, 503, 514, 515, 532, 537, 542, 556, 573], "q = (0, 1/2, 1/2)": [96, 97, 104, 112, 120, 124, 126, 142, 168, 171, 179, 184, 220, 223, 226, 233, 238, 240, 248, 256, 259, 265, 270, 277, 296, 302, 307, 313, 329, 338, 348, 350, 373, 375, 380, 385, 395, 400, 409, 410, 410, 416, 428, 434, 436, 440, 459, 473, 474, 479, 484, 490, 490, 498, 500, 532, 532, 533, 540, 544], "q = (1/2, 1/2, 0)": [101, 102, 112, 116, 125, 126, 135, 142, 152, 152, 165, 170, 218, 227, 232, 232, 241, 245, 246, 248, 259, 264, 266, 270, 278, 279, 315, 318, 333, 338, 344, 357, 359, 366, 367, 373, 389, 397, 399, 404, 408, 416, 417, 424, 438, 448, 448, 456, 472, 477, 480, 494, 509, 509, 523, 538, 540, 544, 553, 562], "q = (1/2, 1/2, 1/2)": [110, 113, 117, 121, 124, 126, 140, 142, 165, 166, 174, 174, 212, 214, 214, 217, 234, 242, 248, 255, 261, 264, 270, 270, 280, 285, 303, 304, 311, 311, 331, 332, 358, 361, 376, 380, 395, 401, 409, 410, 412, 415, 417, 424, 431, 437, 438, 447, 489, 491, 503, 520, 520, 523, 526, 536, 544, 551, 563, 563]}, "dispersion_cm-1": {"(ζ, 0, 0)": {"ζ = 0": [0, 0, 0, 34, 119, 139, 149, 157, 167, 177, 183, 186, 189, 199, 211, 215, 219, 230, 240, 263, 264, 280, 286, 296, 298, 312, 314, 319, 330, 331, 333, 343, 345, 352, 356, 360, 369, 369, 384, 391, 401, 403, 411, 417, 441, 458, 469, 476, 482, 490, 494, 495, 522, 523, 528, 531, 550, 555, 560, 576], "ζ = 1/4*": [41, 62, 108, 115, 127, 133, 139, 145, 160, 166, 176, 179, 190, 200, 209, 213, 216, 241, 248, 253, 268, 272, 283, 295, 298, 303, 309, 312, 317, 333, 343, 344, 350, 351, 355, 371, 372, 383, 386, 397, 400, 415, 421, 426, 446, 454, 463, 468, 474, 484, 486, 508, 515, 521, 531, 540, 545, 555, 566, 576], "ζ = 1/2": [80, 103, 107, 113, 115, 122, 149, 150, 159, 160, 163, 189, 192, 201, 203, 226, 232, 241, 245, 258, 263, 265, 275, 283, 294, 302, 309, 315, 331, 339, 341, 347, 354, 354, 368, 379, 380, 386, 387, 388, 395, 410, 430, 434, 440, 443, 444, 462, 481, 482, 505, 512, 516, 524, 524, 541, 550, 558, 566, 574]}, "(0, ζ, 0)": {"ζ = 0": [0, 0, 0, 34, 119, 139, 149, 157, 167, 177, 183, 186, 189, 199, 211, 215, 219, 230, 240, 263, 264, 280, 286, 296, 298, 312, 314, 319, 330, 331, 333, 343, 345, 352, 356, 360, 369, 369, 384, 391, 401, 403, 411, 417, 441, 458, 469, 476, 482, 490, 494, 495, 522, 523, 528, 531, 550, 555, 560, 576], "ζ = 1/4*": [42, 50, 79, 115, 134, 136, 153, 154, 164, 171, 180, 193, 194, 200, 209, 211, 219, 234, 241, 262, 271, 277, 280, 290, 297, 304, 309, 314, 322, 332, 341, 345, 347, 353, 357, 367, 368, 372, 382, 392, 400, 405, 409, 426, 437, 457, 467, 477, 480, 489, 493, 505, 512, 520, 526, 528, 541, 545, 558, 567], "ζ = 1/2": [81, 88, 91, 102, 130, 136, 152, 160, 166, 176, 180, 189, 201, 206, 210, 211, 234, 240, 246, 257, 269, 275, 284, 287, 290, 291, 307, 309, 334, 339, 341, 342, 348, 352, 362, 365, 372, 378, 381, 383, 386, 398, 410, 418, 462, 462, 472, 476, 478, 479, 488, 499, 511, 523, 528, 528, 534, 545, 548, 554]}, "(0, 0, ζ)": {"ζ = 0": [0, 0, 0, 34, 119, 139, 149, 157, 167, 177, 183, 186, 189, 199, 211, 215, 219, 230, 240, 263, 264, 280, 286, 296, 298, 312, 314, 319, 330, 331, 333, 343, 345, 352, 356, 360, 369, 369, 384, 391, 401, 403, 411, 417, 441, 458, 469, 476, 482, 490, 494, 495, 522, 523, 528, 531, 550, 555, 560, 576], "ζ = 1/4*": [48, 60, 84, 105, 125, 129, 152, 156, 165, 167, 178, 188, 192, 200, 204, 218, 225, 231, 238, 257, 270, 270, 285, 290, 294, 303, 311, 317, 327, 335, 338, 347, 353, 360, 362, 372, 373, 385, 395, 396, 404, 414, 414, 438, 450, 454, 466, 468, 478, 486, 489, 500, 503, 518, 525, 529, 542, 554, 555, 576], "ζ = 1/2": [89, 98, 104, 114, 132, 135, 150, 161, 161, 164, 172, 180, 180, 192, 209, 213, 227, 240, 250, 250, 260, 274, 284, 288, 293, 307, 315, 316, 323, 329, 344, 348, 363, 366, 367, 373, 387, 400, 400, 407, 412, 422, 428, 439, 443, 448, 458, 461, 478, 479, 490, 497, 503, 514, 515, 532, 537, 542, 556, 573]}}, "density_of_states": {"bin_width_cm-1": 40, "percent_of_modes": [0, 1, 5, 8, 8, 8, 9, 9, 9, 10, 8, 7, 8, 9, 2]}, "mean_frequency_cm-1": 330, "mean_frequency_by_element_cm-1": {"Ca": 219, "Y": 178, "Mn": 300, "O": 388}, "debye_temperature_of_the_mean_frequency_K": 634, "widest_gap_cm-1": 0, "zero_point_energy_meV_per_atom": 61.5, "vibrational_free_energy_meV_per_atom": {"50 K": 61, "100 K": 60, "200 K": 52, "298 K": 37, "600 K": -49, "1000 K": -218}, "vibrational_entropy_J_per_K_mol_atoms": {"50 K": 0.8, "100 K": 3.7, "200 K": 11.7, "298 K": 18.9, "600 K": 34.3, "1000 K": 46.5}, "isochoric_heat_capacity_J_per_K_mol_atoms": {"50 K": 2.0, "100 K": 7.3, "200 K": 15.8, "298 K": 19.9, "600 K": 23.5, "1000 K": 24.4}, "isochoric_specific_heat_at_298_K_J_per_g_K": 0.554, "mean_on_site_force_constant_N_per_m": {"Ca": 128, "Y": 202, "Mn": 338, "O": 155}, "rms_displacement_along_one_axis_at_298_K_Å": null, "rms_displacement_along_one_axis_at_0_K_Å": null, "rms_displacement_by_axis_at_298_K_Å": null}, "structure": {"cell": {"a": 5.276, "b": 7.477, "c": 5.611, "beta": 90.96}, "sites": [["Ca", "1a", 0.0016, 0, 0.0038], ["Y", "1a", 0.4719, 0, 0.5115], ["Y", "1b", 0.504, 0.5, 0.3708], ["Y", "1b", 0.9689, 0.5, 0.869], ["Mn", "2c", 0.4842, 0.2482, 0.9425], ["Mn", "2c", 0.9897, 0.2487, 0.4385], ["O", "1a", 0.577, 0, 0.9079], ["O", "1a", 0.8847, 0, 0.4125], ["O", "1b", 0.0901, 0.5, 0.4721], ["O", "1b", 0.3835, 0.5, 0.9726], ["O", "2c", 0.1892, 0.204, 0.7393], ["O", "2c", 0.289, 0.2043, 0.2601], ["O", "2c", 0.6969, 0.3028, 0.6297], ["O", "2c", 0.7862, 0.3066, 0.1388]], "relaxed_in": "r²SCAN+U (U = 1.7 eV on Mn)", "starting_structure": "a guess, made by putting other elements into another crystal's structure, and relaxing or resizing it with learned potentials"}, "ground_state": {"method": "r²SCAN+U", "program": "dft", "energy_above_hull_meV_per_atom": 2, "magnetic_order": "ferromagnetic", "kind_of_order_is_decided_in_this_method": false}, "notes_on_the_results": {"notes": ["No mode is imaginary at the wavevectors that were calculated. Between them the interpolation dips to 8i cm⁻¹ in a few modes, which is probably its own error.", "The zone's boundary is listed only where a wave doubles the cell. The softest mode there has 93% of its kinetic energy on O. O moves furthest.", "The spectrum has no gap wider than 6 cm⁻¹.", "The displacements are unsettled and may be far off, and the sums at 50 to 200 K are less sure than the rest, since they rest on the longest waves, which the interpolation makes too soft.", "It's calculated as a metal, without LO–TO splitting, so if the real crystal has a gap, the top of each band of modes may be too low.", "The forces are those of its calculated ferromagnetic order at 0 K.", "The dispersion's lines are in the reciprocal axes of the conventional cell, and run from Γ up to the wave that doubles the primitive cell. A point with * is interpolated, which is least sure for the lowest branches, and can make a real mode imaginary. Here the interpolation may well make the lowest modes too soft.", "The remaining notes are on the crystal's structure and ground state.", "The ground state's Fermi level lies about 1.4 eV above a gap of about 0.5 eV, with 3 electrons between them for every 20 atoms.", "The crystal comes out as a metal with its U, which suits insulators: a U favours moments, and an order of charges or orbitals that would open a gap can be missed."]}, "run_times": {"this_property": ["r²SCAN+U single point, 326 runs (spin-polarised): from 28 s (20 atoms, 192 k-points) to 16 min (40 atoms, 240 k-points) on 16 vCPUs, summing to 17 h.", "phonopy, phonon spectrum and thermal properties from given force constants (20 atoms): 3 s on 4 vCPUs (AMD EPYC).", "phonopy, phonon density of states from given force constants (20 atoms): 2 s on 4 vCPUs (AMD EPYC).", "phonopy, phonon dispersion from given force constants (20 atoms): 2 s on 4 vCPUs (AMD EPYC).", "Together these used 265 vCPU-hours."]}}